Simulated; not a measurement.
{"formula": "MoTe2O7", "space_group": "P2_1/c", "property": "elastic stiffness", "method": {"name": "r²SCAN, from the stresses under strains of about 1% with the atoms relaxed, at 0 K", "program": "dft", "known_error": "In our tests of r²SCAN on semiconductors and insulators without moments, the bulk modulus was typically 6% from the measured one (167 crystals), and the shear modulus 4%, mostly too high (57)."}, "notes": ["The constants are the independent ones, in Voigt's notation, with x along a and y in the plane of a and b.", "The first three moduli are a polycrystal's, as Hill's means of Reuss's and Voigt's bounds, and they give the sound speeds and the Debye temperature. The hydrostatic bulk modulus is a single crystal's, in the limit of zero pressure. The minimum conductivity is Cahill's estimate of what vibrations alone would carry in the same solid fully disordered, at high temperature, and isn't the crystal's.", "An elastically stable crystal can still have unstable vibrations.", "The values leave out spin–orbit coupling.", "The remaining notes are on the crystal's structure and ground state.", "In a wide-gap oxide of Ti, V, Nb, Ta, Mo or W, the gap in r²SCAN is typically 0 to 15% below the measured edge of absorption, by our tests."], "structure": {"cell": {"a": 4.32, "b": 8.768, "c": 15.916, "beta": 95.76}, "sites": [["Mo", "4e", 0.1236, 0.1348, 0.0679], ["Te", "4e", 0.1597, 0.5379, 0.7747], ["Te", "4e", 0.3007, 0.7008, 0.1096], ["O", "4e", 0.0302, 0.6053, 0.55], ["O", "4e", 0.0333, 0.1742, 0.5635], ["O", "4e", 0.0604, 0.1016, 0.1845], ["O", "4e", 0.0939, 0.1461, 0.356], ["O", "4e", 0.4212, 0.6579, 0.6945], ["O", "4e", 0.4267, 0.5256, 0.1898], ["O", "4e", 0.4808, 0.6267, 0.4322]], "relaxed_in": "r²SCAN", "starting_structure": "a measured one from the Crystallography Open Database"}, "values": {"bulk_modulus_GPa": 29.0, "shear_modulus_GPa": 23.0, "young_modulus_GPa": 54.6, "poisson_ratio": 0.19, "elastically_stable": true, "elastic_constants_GPa": {"C11": 47.7, "C12": 12.8, "C13": 20.7, "C22": 37.3, "C23": 27.2, "C33": 79.7, "C44": 42.4, "C55": 31.9, "C66": 18.8, "C15": 7.0, "C25": 3.3, "C35": 10.0, "C46": 2.3}, "density_g_per_cm3": 5.13, "hydrostatic_bulk_modulus_GPa": 26.2, "bulk_modulus_bounds_GPa": [26.2, 31.8], "shear_modulus_bounds_GPa": [20.5, 25.6], "universal_anisotropy_index": 1.4, "bulk_over_shear_modulus": 1.26, "young_moduli_along_x_y_z_GPa": [40.5, 27.2, 55.7], "linear_compressibilities_along_x_y_z_per_TPa": [15.4, 20.3, 2.39], "longitudinal_sound_speed_km_per_s": 3.41, "transverse_sound_speed_km_per_s": 2.12, "mean_sound_speed_km_per_s": 2.34, "debye_temperature_K": 282, "minimum_lattice_thermal_conductivity_W_per_m_K": 0.7}, "ground_state": {"method": "r²SCAN", "program": "dft", "energy_above_hull_meV_per_atom": 0, "magnetic_order": "none"}, "run_times": {"this_property": ["r²SCAN relaxation in a fixed cell for the elastic constants, 5 runs (40 atoms, 36 k-points): from 69 s (5 steps) to 4.3 min (8 steps) on 4 vCPUs, summing to 13 min.", "r²SCAN relaxation in a fixed cell for the elastic constants (40 atoms, 36 k-points, 9 steps): 6 s on one H100 GPU.", "r²SCAN relaxation in a fixed cell for the elastic constants, 3 runs (40 atoms, 36 k-points): from 75 s (9 steps) to 98 s (8 steps) on 16 vCPUs, summing to 4.5 min.", "Together these used 2.1 vCPU-hours and 6 s of an H100."]}}